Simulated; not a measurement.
{"formula": "BaCaMnSe3", "space_group": "Cmcm", "property": "dielectric response", "method": {"name": "r²SCAN+rVV10 finite displacements for the vibrations and the Born charges, by forces and Berry phases, and HSE06 perturbation theory for the electronic permittivity, at 0 K, in its magnetic order and averaged over that order's domains", "program": "dft", "known_error": "In our tests of this method on magnetic insulators in which HSE06 gave a value, most of them with a U, the electronic permittivity was typically 5% from the measured one (12 crystals, whose mean errors reached 10%), and the static one typically 7% (15, many measured at room temperature, whose mean errors reached 21%)."}, "notes": ["The indices and the reflectance, at normal incidence, hold well below the gap and above the vibrations, and the polarisability is by Clausius and Mossotti's relation. A single permittivity is a mean over directions, and the single index and the reflectance follow from the mean electronic permittivity. The principal indices are listed lowest first, and the birefringence is their spread.", "Tensors have x along a and y in the plane of a and b, and a Born tensor is that of the atom at its site's listed position, with a row for each direction of the field. An element's sites are numbered in the structure's order.", "The listed frequencies are harmonic, at Γ and transverse, with each degenerate set given once. Stability away from Γ wasn't calculated.", "The remaining notes are on the crystal's structure and ground state.", "Without a U, the gap in r²SCAN+rVV10 of a compound with moments on an open d shell can be several times too narrow.", "r²SCAN+rVV10 can choose the wrong magnetic order, or give one to a crystal that really has none."], "caution": "Some of these results are doubtful; see the notes after them.", "values": {"static_permittivity": 11.3, "electronic_permittivity": 5.28, "ionic_permittivity": 6.03, "refractive_index": 2.3, "principal_refractive_indices": [2.256, 2.313, 2.324], "birefringence": 0.068, "reflectance_below_the_gap": 0.155, "electronic_polarisability_Å3_per_formula_unit": 23.1, "static_permittivity_tensor": [[10.9, 0, 0], [0, 9.99, 0], [0, 0, 13.0]], "electronic_permittivity_tensor": [[5.4, 0, 0], [0, 5.09, 0], [0, 0, 5.35]], "born_charges_e": [{"site": "Ba", "mean": 2.79, "tensor": [[2.71, 0, 0], [0, 3.2, 0], [0, 0, 2.45]]}, {"site": "Ca", "mean": 2.14, "tensor": [[2.37, 0, 0], [0, 1.6, 0.31], [0, 0.51, 2.46]]}, {"site": "Mn", "mean": 1.56, "tensor": [[1.76, 0, 0], [0, 1.22, 0], [0, 0, 1.72]]}, {"site": "Se1", "mean": -2.18, "tensor": [[-2.72, 0, 0], [0, -1.98, 0], [0, 0, -1.84]]}, {"site": "Se2", "mean": -2.15, "tensor": [[-2.06, 0, 0], [0, -2.01, 0.03], [0, 0.05, -2.39]]}], "infrared_active_frequencies_cm-1": [39, 90, 92, 104, 106, 110, 115, 152, 176, 176, 180, 201, 223, 224, 250, 258], "permittivity_that_each_adds": [1.1, 0.54, 0.59, 0.02, 0.57, 0.7, 0.0, 0.01, 0.41, 1.03, 0.11, 0.18, 0.5, 0.2, 0.0, 0.05], "other_optical_frequencies_cm-1": [49, 55, 56, 78, 88, 98, 108, 108, 114, 125, 141, 154, 160, 177, 199, 225, 247], "highest_polar_longitudinal_frequency_cm-1": 265}, "structure": {"cell": {"a": 4.281, "b": 14.117, "c": 10.916}, "sites": [["Ba", "4c", 0, 0.2519, 0.25], ["Ca", "4a", 0, 0, 0], ["Mn", "4c", 0, 0.5313, 0.25], ["Se", "4c", 0, 0.9307, 0.25], ["Se", "8f", 0, 0.3635, 0.5675]], "relaxed_in": "r²SCAN+rVV10", "starting_structure": "a calculated one from the Open Quantum Materials Database"}, "ground_state": {"method": "r²SCAN+rVV10", "program": "dft", "energy_above_hull_meV_per_atom": 24, "magnetic_order": "antiferromagnetic"}, "notes_on_the_results": {"notes": ["Those differ slightly, which adds to the error of any difference between the runs, and can by itself fail a check.", "Perturbation theory here doesn't take r²SCAN with spin, so the electronic permittivity is HSE06's, on the same structure. The field's k-mesh was a little too coarse. So HSE06's response is corrected by half of the change that PBEsol+U shows from that mesh to a converged one, since HSE06's electronic permittivity changed by about that share in our tests. Uncorrected, the mean electronic permittivity is 5.18.", "Of the 6.03 that the ions add to the mean permittivity, 1.10 comes from the vibration at 39 cm⁻¹ (kinetic energy 42% Se, 41% Ba and 11% Ca), 1.03 from that at 176 cm⁻¹ (77% Ca and 22% Se) and 0.70 from that at 110 cm⁻¹ (48% Se, 38% Ba and 10% Ca). The polar vibrations' mean frequency, weighted by what each adds and taken over inverse squares, is 76 cm⁻¹.", "The lowest optical vibration's kinetic energy is 42% Se, 41% Ba and 11% Ca, and the highest one's 47% Ca, 30% Mn and 22% Se.", "The structure's symmetry forbids piezoelectricity.", "For comparison, the crystal was relaxed again and calculated wholly in PBEsol, with a U of 3.9 eV on Mn, without dispersion forces. Its volume there is 1.0% smaller. Its gap on the k-mesh is then 1.89 eV. That gives a mean electronic permittivity of 6.08 and a static one of 12.9, with the lowest vibration at 34 cm⁻¹. That relaxation, and any run in PBEsol with phonons or Berry phases, count in this record's times, but not in its values."]}, "run_times": {"this_property": ["r²SCAN+rVV10 finite-difference Γ-point phonons with their ground state (24 atoms, 24 k-points, spin-polarised): 6.1 min on 16 vCPUs (AMD EPYC).", "r²SCAN+rVV10 single point with Berry-phase polarisation, 22 runs (24 atoms, 48 k-points, spin-polarised): 22 s to 3.0 min each on 16 vCPUs, summing to 30 min.", "HSE06 single point (24 atoms, 8 k-points, spin-polarised): 49 s on 16 vCPUs (AMD EPYC).", "HSE06 DFPT permittivity and Born charges with their ground state (24 atoms, 8 k-points, spin-polarised): 71 min on 32 vCPUs (Intel Xeon).", "PBEsol+U single point (24 atoms, 20 k-points, spin-polarised): 29 s on 4 vCPUs (AMD EPYC).", "PBEsol+U single point, 2 runs (24 atoms, 60 k-points, spin-polarised): 19 to 22 s each on 16 vCPUs (AMD EPYC).", "PBEsol+U single point with band energies, 6 runs (24 atoms, 60 k-points, spin-polarised): from 17 s (bands at 9 k-points) to 70 s (bands at 69 k-points) on 16 vCPUs (AMD EPYC), summing to 4.4 min.", "PBEsol+U DFPT permittivity and Born charges with their ground state (24 atoms, 8 k-points, spin-polarised): 3.9 min on 16 vCPUs (AMD EPYC).", "PBEsol+U DFPT permittivity and Born charges with their ground state (24 atoms, 24 k-points, further k-points of its own for the field's response, spin-polarised): 1.9 min on 16 vCPUs (AMD EPYC).", "PBEsol+U relaxation (24 atoms, 20 k-points, spin-polarised, 6 steps): 22 s on 16 vCPUs (AMD EPYC).", "PBEsol+U DFPT Γ-point phonons, permittivity and Born charges with their ground state (24 atoms, 24 k-points, further k-points of its own for the field's response, spin-polarised): 4.2 min on 16 vCPUs (AMD EPYC).", "Together these used 52 vCPU-hours."]}}